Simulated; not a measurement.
{"formula": "MgRh2Bi", "space_group": "P4/mmm", "property": "Bader charges", "method": {"name": "r²SCAN, with Bader's analysis of the density", "program": "our DFT code", "known_error": "In our tests on over 100 crystals, our DFT code's and VASP's mean charges of an element differed by 0.01 e in the median, and by about 0.3 e at most, in perchlorates, where our DFT code's match a calculation with all the electrons."}, "notes": ["A Bader charge is not an oxidation state: in a salt it's usually smaller, and in an alloy it also counts how the atoms share the space.", "Our own script averages the atoms' charges, and gives any maximum of the density on a bond between two like atoms of a non-metal or metalloid to those atoms.", "Electrons between the atoms, as in an electride, count as an atom's unless the density has a maximum there.", "The values leave out spin–orbit coupling."], "structure": {"cell": {"a": 4.313, "c": 3.615}, "sites": [["Mg", "1a", 0, 0, 0], ["Rh", "2e", 0, 0.5, 0.5], ["Bi", "1c", 0.5, 0.5, 0]], "relaxed_in": "r²SCAN", "starting_structure": "a calculated one from the Alexandria database"}, "values": {"mean_charges_e": {"Mg": 1.62, "Rh": -0.9, "Bi": 0.18}, "mean_basin_volumes_Å3": {"Mg": 5.4, "Rh": 20.6, "Bi": 20.6}}, "ground_state": {"method": "r²SCAN", "program": "our DFT code", "energy_above_hull_meV_per_atom": 90, "magnetic_order": "none"}, "run_times": {"this_property": ["Our DFT code, r²SCAN single point with Bader charges (4 atoms, 3,042 k-points): 37 s on 4 vCPUs (Intel Xeon)."]}}